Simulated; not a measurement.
{"formula": "Cu3NbTe4", "space_group": "P-43m", "property": "Seebeck coefficient against doping and temperature", "of": {"carriers": "holes"}, "method": {"name": "Boltzmann equation at a constant relaxation time, on r²SCAN's bands with spin–orbit coupling and without rVV10", "program": "The DFT code and BoltzTraP2 26.3.1"}, "notes": ["BoltzTraP2 interpolated the bands from 75 k-points that symmetry leaves distinct, and misses further points near the edges by about 2 meV.", "Each mass is that of one parabolic band with as many holes and the same conductivity or Seebeck coefficient. Those are of the holes alone, and count the undoped crystal's own among them.", "While one sign of carrier conducts, the coefficient depends on how the relaxation time changes with energy, and not on its length. The second set of values has scattering in proportion to the density of states, which in doped crystals missed measurements by more, nearly always falling short, and sometimes had the wrong sign.", "Doping only moves the Fermi level in the static crystal's bands, which is crude at 10²¹ per cm³. Phonon drag and polarons are left out, and whether the crystal can be so doped or so heated isn't calculated.", "The remaining notes are on the crystal's structure and ground state.", "r²SCAN+rVV10 puts Cu's and Ag's filled d levels too high, so such a compound's gap is typically 0.6 to 1.1 eV too narrow, and can close."], "caution": "Some of these results are doubtful; see the notes after them.", "structure": {"cell": {"a": 5.906}, "sites": [["Cu", "3c", 0, 0.5, 0.5], ["Nb", "1b", 0.5, 0.5, 0.5], ["Te", "4e", 0.2408, 0.2408, 0.2408]], "relaxed_in": "r²SCAN+rVV10", "starting_structure": "a calculated one from the Materials Project"}, "values": {"net_doping_per_cm3": [1e+18, 1e+19, 1e+20, 1e+21], "seebeck_coefficient_microvolt_per_K": {"300 K": [455, 262, 104, 42], "600 K": [562, 366, 187, 82], "900 K": [535, 441, 255, 118]}, "seebeck_coefficient_with_scattering_by_density_of_states_microvolt_per_K": {"300 K": [396, 205, 56, -15], "600 K": [488, 292, 114, -10], "900 K": [520, 353, 165, 14]}, "conductivity_over_relaxation_time_1e18_per_ohm_m_s": {"300 K": [0.057, 0.56, 5.1, 34], "600 K": [0.049, 0.49, 4.5, 30], "900 K": [0.048, 0.39, 3.7, 25]}, "undoped_seebeck_coefficient_microvolt_per_K": {"600 K": 315, "900 K": 217}, "undoped_seebeck_coefficient_with_scattering_by_density_of_states_microvolt_per_K": {"600 K": 744, "900 K": 494}, "undoped_conductivity_over_relaxation_time_1e18_per_ohm_m_s": {"600 K": 0.00053, "900 K": 0.024}, "undoped_carriers_of_each_sign_per_cm3": {"600 K": 7400000000000000.0, "900 K": 4.2e+17}, "fermi_level_below_the_valence_band_top_eV": {"300 K": [-0.07, -0.01, 0.09, 0.32], "600 K": [-0.21, -0.08, 0.06, 0.29], "900 K": [-0.36, -0.2, 0.0, 0.24]}, "conductivity_mass_in_electron_masses": {"300 K": [0.5, 0.5, 0.56, 0.82], "600 K": [0.57, 0.58, 0.62, 0.93], "900 K": [0.72, 0.72, 0.77, 1.1]}, "seebeck_mass_in_electron_masses": {"300 K": [0.74, 0.75, 0.81, 1.4], "600 K": [0.85, 0.86, 0.92, 1.4], "900 K": [1.0, 1.0, 1.1, 1.5]}, "highest_power_factor_over_relaxation_time_1e10_W_per_m_K2_s": {"300 K": 6.1, "600 K": 20, "900 K": 35}, "doping_at_that_power_factor_per_cm3": {"300 K": 1e+21, "600 K": 1e+21, "900 K": 8e+20}, "seebeck_coefficient_at_that_power_factor_microvolt_per_K": {"300 K": 42, "600 K": 83, "900 K": 128}, "with_a_coefficient_of_at_least_100_microvolt_per_K": {"highest_power_factor_over_relaxation_time_1e10_W_per_m_K2_s": {"300 K": 5.5, "600 K": 20}, "doping_at_that_power_factor_per_cm3": {"300 K": 7e+19, "600 K": 5e+20}, "seebeck_coefficient_at_that_power_factor_microvolt_per_K": {"300 K": 127, "600 K": 100}}, "gap_of_these_bands_eV": 1.01}, "ground_state": {"method": "r²SCAN+rVV10", "program": "dft", "energy_above_hull_meV_per_atom": 0, "magnetic_order": "none"}, "notes_on_the_results": {"notes": ["The undoped crystal's own electrons and holes change the coefficient by 10 μV/K or more up to 10¹⁸ per cm³ at 900 K, and the second set's often at heavier doping and lower temperature too. Those values hang on the gap, and on giving electrons and holes the same relaxation time. r²SCAN usually makes a gap too narrow. HSE06 gives these bands a gap of 1.41 eV.", "The bands have a gap of 1.01 eV, against a gap of 1.09 eV without spin–orbit coupling.", "Within 0.3 eV of their top, the valence bands have maxima at R (one valley, shared by 2 bands) and at R (one valley, 0.26 eV lower). Valleys with a barrier of under 15 meV between them count as one.", "The undoped values hang on the gap, and the coefficient above all on the assumption that electrons and holes have the same relaxation time. At 600 K they hold only for a perfect crystal, since a real one's defects can outnumber so few carriers. At 600 K the coefficient can be tens of μV/K off, since the sums count no state over 18 kT from the Fermi level. At 300 K the gap is too wide for the sums to give them.", "The highest power factor is sought among the dopings of 10¹⁷ to 10²¹ per cm³ that give the coefficient the carriers' own sign, and leave the Fermi level within 0.5 eV of the gap. At 300 K it is still rising at one of those limits. At 300 and 600 K its coefficient is under 100 μV/K in size, so the carriers' own conduction of heat would leave a poor thermoelectric."], "on_the_method": {"known_error": "In our only tests with gaps over 1 eV in r²SCAN, on three oxides and TiCoSb, whose gaps reach 2.2 eV, it fell short of all 14 measured coefficients, typically by a third."}}, "run_times": {"this_property": ["r²SCAN single point, 2 runs (8 atoms): 13 s (256 k-points) and 15 s (54 k-points) on 4 vCPUs.", "r²SCAN single point with band energies, 2 runs (8 atoms, 54 k-points): 7 s (bands at 19 k-points) and 8 s (bands at 13 k-points) on 4 vCPUs (Intel Xeon).", "r²SCAN+SOC single point with band energies, 2 runs (8 atoms, 54 k-points): 10 s (bands at 19 k-points) and 37 s (bands at 81 k-points) on 16 vCPUs (AMD EPYC).", "r²SCAN+SOC single point with band energies (8 atoms, 54 k-points, bands at 15 k-points): 31 s on 4 vCPUs (AMD EPYC).", "BoltzTraP2, band interpolation and Boltzmann transport (8 atoms, 16 bands, 75 irreducible k-points): 5 s on 4 vCPUs (Intel Xeon).", "BoltzTraP2, band interpolation and search for valleys (8 atoms, 16 bands, 75 irreducible k-points): 2 s on 4 vCPUs (Intel Xeon).", "Together these used 18 vCPU-minutes."]}}